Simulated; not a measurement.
{"series": "Adatoms on Al(111) with Mn in a quarter of its top layer", "what_changes": "the adatom", "about": "These values are gathered from the members' own records, and the series may have further members that aren't given here. A pair of members is compared in the methods that have both. The methods disagree on it if two put it in opposite orders, each by more than any stated margin, and it's otherwise too close to tell if one is within that margin. Signs are counted likewise. A percentage is null where the mean size is within the margin. Agreement between methods doesn't show that they're right.", "quantities": [{"quantity": "barrier for hopping, in the easiest direction, in eV", "methods_and_checks": ["Plane-wave PAW in the DFT code. Sites and paths were searched on a learned potential that was corrected to each member's first method, and were converged in every semilocal one, while any hybrid's values are single points. A barrier for hopping is the highest saddle on the lowest route that was found from the adatom's lowest site to a copy of it, less that site's energy. On flat faces, mostly of metals, r²SCAN+rVV10's barriers have a median error of 26% against 87 measurements, which misses our mark of 20%. No strained, capped, alloyed or partly covered metal was among them."], "members": [{"member": "Al", "note": "Its own record lists a doubt, and the adatom is only metastable on the surface. A rearranged structure has an adsorption energy of -4.14 eV in PBEsol.", "PBEsol": 1.127, "r²SCAN+rVV10": 0.094, "RPBE": 0.523}, {"member": "Co", "note": "Its own record lists a doubt, and the adatom is only metastable on the surface. A rearranged structure has an adsorption energy of -6.06 eV in PBEsol.", "PBEsol": 1.821, "r²SCAN+rVV10": 0.502, "RPBE": 1.113}, {"member": "Cu", "note": "Its own record lists a doubt, and the adatom is only metastable on the surface.", "PBEsol": 1.085, "r²SCAN+rVV10": 0.041, "RPBE": 0.411}, {"member": "Mo", "note": "Its own record lists a doubt, and the adatom is only metastable on the surface. A rearranged structure has an adsorption energy of -6.63 eV in PBEsol.", "PBEsol": 2.982, "RPBE": 2.111}, {"member": "W", "note": "Its own record lists a doubt, and the adatom is only metastable on the surface. A rearranged structure has an adsorption energy of -9.13 eV in PBEsol.", "PBEsol": 3.364, "RPBE": 2.525}], "agreement": {"margin": 0.02, "all methods": {"on_each_member's_sign": {"agree": 5, "disagree": 0}, "on_each_pair's_order": {"agree": 10, "disagree": 0}}, "RPBE against PBEsol": {"on_each_member's_sign": {"agree": 5, "disagree": 0}, "on_each_pair's_order": {"agree": 10, "disagree": 0}, "mean_difference": -0.739, "mean_absolute_difference_as_percent_of_the_mean_size": 35.6, "mean_absolute_difference_in_changes_between_members_as_percent_of_their_mean_size": 10.9}, "r²SCAN+rVV10 against PBEsol": {"on_each_member's_sign": {"agree": 3, "disagree": 0}, "on_each_pair's_order": {"agree": 3, "disagree": 0}, "mean_difference": -1.13, "mean_absolute_difference_as_percent_of_the_mean_size": 84.2, "mean_absolute_difference_in_changes_between_members_as_percent_of_their_mean_size": 38.9}}}, {"quantity": "barrier for exchange with a surface atom, in eV", "methods_and_checks": ["Plane-wave PAW in the DFT code. Sites and paths were searched on a learned potential that was corrected to each member's first method, and were converged in every semilocal one, while any hybrid's values are single points. In an exchange the adatom takes a surface atom's place, and that atom becomes the adatom. On flat faces, mostly of metals, r²SCAN+rVV10's barriers have a median error of 26% against 87 measurements, which misses our mark of 20%. No strained, capped, alloyed or partly covered metal was among them."], "members": [{"member": "Al", "note": "Its own record lists a doubt, and the adatom is only metastable on the surface. A rearranged structure has an adsorption energy of -4.14 eV in PBEsol.", "PBEsol": 0.1, "r²SCAN+rVV10": 0.461, "RPBE": 0.408}, {"member": "Co", "note": "Its own record lists a doubt, and the adatom is only metastable on the surface. A rearranged structure has an adsorption energy of -6.06 eV in PBEsol.", "PBEsol": 0.152, "r²SCAN+rVV10": 0.186, "RPBE": 0.164}, {"member": "Mo", "note": "Its own record lists a doubt, and the adatom is only metastable on the surface. A rearranged structure has an adsorption energy of -6.63 eV in PBEsol.", "PBEsol": 0.278, "r²SCAN+rVV10": 0.393, "RPBE": 0.369}, {"member": "W", "note": "Its own record lists a doubt, and the adatom is only metastable on the surface. A rearranged structure has an adsorption energy of -9.13 eV in PBEsol.", "PBEsol": 0.208, "r²SCAN+rVV10": 0.343, "RPBE": 0.306}], "agreement": {"margin": 0.02, "all methods": {"on_each_member's_sign": {"agree": 4, "disagree": 0}, "on_each_pair's_order": {"agree": 3, "disagree": 3}}, "r²SCAN+rVV10 against PBEsol": {"on_each_member's_sign": {"agree": 4, "disagree": 0}, "on_each_pair's_order": {"agree": 3, "disagree": 3}, "mean_difference": 0.161, "mean_absolute_difference_as_percent_of_the_mean_size": 87.4, "mean_absolute_difference_in_changes_between_members_as_percent_of_their_mean_size": 169.7}, "RPBE against PBEsol": {"on_each_member's_sign": {"agree": 4, "disagree": 0}, "on_each_pair's_order": {"agree": 3, "disagree": 3}, "mean_difference": 0.127, "mean_absolute_difference_as_percent_of_the_mean_size": 69.0, "mean_absolute_difference_in_changes_between_members_as_percent_of_their_mean_size": 151.7}}}, {"quantity": "adsorption energy, in eV", "methods_and_checks": ["Plane-wave PAW in the DFT code. Sites and paths were searched on a learned potential that was corrected to each member's first method, and were converged in every semilocal one, while any hybrid's values are single points. An adsorption energy is from the clean slab and the free atom, and is negative where the atom binds. Against 26 measured adsorption energies of metal atoms, nearly all on metals, r²SCAN+rVV10's median error is 26% (0.53 eV; always guessing the measured median gives 15%), and it binds too strongly in 21. That misses our mark of 10%."], "members": [{"member": "Al", "note": "Its own record lists a doubt, and the adatom is only metastable on the surface. A rearranged structure has an adsorption energy of -4.14 eV in PBEsol.", "PBEsol": -3.789, "r²SCAN+rVV10": -2.68, "RPBE": -2.732}, {"member": "Co", "note": "Its own record lists a doubt, and the adatom is only metastable on the surface. A rearranged structure has an adsorption energy of -6.06 eV in PBEsol.", "PBEsol": -5.693, "r²SCAN+rVV10": -3.405, "RPBE": -3.886}, {"member": "Cu", "note": "Its own record lists a doubt, and the adatom is only metastable on the surface.", "PBEsol": -3.976, "r²SCAN+rVV10": -2.882, "RPBE": -2.636}, {"member": "Mo", "note": "Its own record lists a doubt, and the adatom is only metastable on the surface. A rearranged structure has an adsorption energy of -6.63 eV in PBEsol.", "PBEsol": -5.899, "r²SCAN+rVV10": -3.655, "RPBE": -4.271}, {"member": "W", "note": "Its own record lists a doubt, and the adatom is only metastable on the surface. A rearranged structure has an adsorption energy of -9.13 eV in PBEsol.", "PBEsol": -7.15, "r²SCAN+rVV10": -5.126, "RPBE": -5.493}], "agreement": {"margin": 0.02, "all methods": {"on_each_member's_sign": {"agree": 5, "disagree": 0}, "on_each_pair's_order": {"agree": 9, "disagree": 1}}, "r²SCAN+rVV10 against PBEsol": {"on_each_member's_sign": {"agree": 5, "disagree": 0}, "on_each_pair's_order": {"agree": 10, "disagree": 0}, "mean_difference": 1.75, "mean_absolute_difference_as_percent_of_the_mean_size": 33.0, "mean_absolute_difference_in_changes_between_members_as_percent_of_their_mean_size": 40.8}, "RPBE against PBEsol": {"on_each_member's_sign": {"agree": 5, "disagree": 0}, "on_each_pair's_order": {"agree": 9, "disagree": 1}, "mean_difference": 1.5, "mean_absolute_difference_as_percent_of_the_mean_size": 28.3, "mean_absolute_difference_in_changes_between_members_as_percent_of_their_mean_size": 21.0}}}]}